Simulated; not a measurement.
{"formula": "NiRh3Zn4", "space_group": "P4/mmm", "property": "Bader charges", "method": {"name": "r²SCAN, with Bader's analysis of the density", "program": "our DFT code", "known_error": "In our tests on over 100 crystals, our DFT code's and VASP's mean charges of an element differed by 0.01 e in the median, and by about 0.3 e at most, in perchlorates, where our DFT code's match a calculation with all the electrons."}, "notes": ["Sites are numbered by element in the order of the structure's list, and are given only where an element's atoms differ by 0.05 e or more.", "A Bader charge is not an oxidation state: in a salt it's usually smaller, and in an alloy it also counts how the atoms share the space.", "Our own script averages the atoms' charges, and gives any maximum of the density on a bond between two like atoms of a non-metal or metalloid to those atoms.", "Electrons between the atoms, as in an electride, count as an atom's unless the density has a maximum there."], "structure": {"cell": {"a": 2.969, "c": 11.689}, "sites": [["Ni", "1a", 0, 0, 0], ["Rh", "1b", 0, 0, 0.5], ["Rh", "2g", 0, 0, 0.2418], ["Zn", "2h", 0.5, 0.5, 0.1163], ["Zn", "2h", 0.5, 0.5, 0.3715]], "relaxed_in": "r²SCAN", "starting_structure": "a calculated one from the Alexandria database"}, "values": {"mean_charges_e": {"Ni": -0.16, "Rh": -0.49, "Zn": 0.41}, "charges_of_unlike_sites_e": {"Zn1": 0.35, "Zn2": 0.46}, "mean_basin_volumes_Å3": {"Ni": 12.2, "Rh": 16.1, "Zn": 10.6}}, "ground_state": {"method": "r²SCAN", "program": "our DFT code", "energy_above_hull_meV_per_atom": 5, "magnetic_order": "none"}, "run_times": {"this_property": ["Our DFT code, r²SCAN single point with Bader charges (8 atoms, 864 k-points): 28 s on 4 vCPUs (AMD EPYC)."]}}